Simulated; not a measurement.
{"formula": "SiPF", "space_group": "R3m", "property": "Bader charges", "method": {"name": "r²SCAN+rVV10, with Bader's analysis of the density", "program": "our DFT code", "known_error": "In our tests on over 100 crystals, our DFT code's and VASP's mean charges of an element differed by 0.01 e in the median, and by about 0.3 e at most, in perchlorates, where our DFT code's match a calculation with all the electrons."}, "notes": ["A Bader charge is not an oxidation state: in a salt it's usually smaller, and in an alloy it also counts how the atoms share the space.", "Our own script averages the atoms' charges, and gives any maximum of the density on a bond between two like atoms of a non-metal or metalloid to those atoms.", "The remaining notes are on the crystal's structure and ground state.", "The gap in r²SCAN+rVV10 is typically 20 to 30% too narrow, by our tests."], "structure": {"cell": {"a": 3.515, "c": 15.992}, "sites": [["Si", "3a", 0, 0, 0], ["P", "3a", 0, 0, 0.3924], ["F", "3a", 0, 0, 0.9001]], "relaxed_in": "r²SCAN+rVV10", "starting_structure": "a calculated one from the Alexandria database"}, "values": {"mean_charges_e": {"Si": 2.51, "P": -1.62, "F": -0.89}, "mean_basin_volumes_Å3": {"Si": 6.8, "P": 31.3, "F": 18.7}}, "ground_state": {"method": "r²SCAN+rVV10", "program": "our DFT code", "energy_above_hull_meV_per_atom": 81, "magnetic_order": "none"}, "run_times": {"this_property": ["Our DFT code, r²SCAN+rVV10 single point with Bader charges (3 atoms, 864 k-points): 5 s on 4 vCPUs (AMD EPYC)."]}}